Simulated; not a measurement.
{"formula": "Ni2Pt3Cu3", "space_group": "Immm", "property": "magnetic ground state among collinear orders", "method": {"name": "r²SCAN", "program": "dft", "known_error": "On metals of V to Ni other than oxides and halides in our tests, it told rightly whether a magnet has a net moment or is an antiferromagnet in 82 of 96, made strong magnets' net moments 14% too large on average, and gave moments to 13 of 22 that have no magnetic order. Its competing phases and elements may have used any of our builds. Put on one zero, their energies agreed within 0.13 meV per atom in nine of ten, but about one magnetic run in fifty ended in another state."}, "notes": ["The moments are spins alone, and a site's is that within a sphere whose radius is about 0.4 of its atom's shortest bond.", "A label such as Pt2 counts that element's sites, in the structure's order.", "The values with spin–orbit coupling rest on a further run, with no atom moved and the spins started along c. All the others leave it out.", "Plain r²SCAN's moments in the antiferromagnetic metals that we tested were about right where the measured ones are large, but 1 to 2 μB too high where those are about 2 μB or less. Plain r²SCAN also gives moments, small or large, to many metals that have no magnetic order."], "caution": "Some of these results are doubtful; see the notes after them.", "structure": {"cell": {"a": 3.633, "b": 3.78, "c": 14.933}, "sites": [["Ni", "4i", 0, 0, 0.2499], ["Pt", "2a", 0, 0, 0], ["Pt", "4j", 0.5, 0, 0.3679], ["Cu", "2c", 0.5, 0.5, 0], ["Cu", "4j", 0.5, 0, 0.1304]], "relaxed_in": "r²SCAN", "starting_structure": "a calculated one from the Alexandria database"}, "values": {"magnetic_order": "antiferromagnetic", "kind_of_order_is_decided_in_this_method": true, "net_moment_μB_per_formula_unit": 0.0, "site_moments_μB": {"Ni": [0.85, -0.85], "Pt2": [0.2, -0.2]}, "with_spin_orbit": {"sizes_of_spin_moments_μB": {"Ni": 0.82, "Pt": {"from": 0.0, "to": 0.2}}}, "without_it_on_the_same_k_points": {"sizes_of_spin_moments_μB": {"Ni": 0.86, "Pt": {"from": 0.0, "to": 0.21}}}, "list_of_orders": [{"order": "the ground state's order (spins opposed in none of the Ni–Ni pairs at 2.62 Å, none at 3.63 Å and all at 7.45 Å)", "energy_meV_per_magnetic_atom": -8.0}, {"order": "parallel spins", "energy_meV_per_magnetic_atom": 0}, {"order": "spins opposed in half of the Ni–Ni pairs at 2.62 Å, none at 3.63 Å and all at 7.45 Å", "energy_meV_per_magnetic_atom": 26}, {"order": "spins opposed in half of the Ni–Ni pairs at 2.62 Å, none at 3.63 Å and none at 7.45 Å", "energy_meV_per_magnetic_atom": 29}, {"order": "spins opposed in all of the Ni–Ni pairs at 2.62 Å, none at 3.63 Å and all at 7.45 Å (0.6 μB on Ni)", "energy_meV_per_magnetic_atom": 51}]}, "ground_state": {"method": "r²SCAN", "program": "dft", "energy_above_hull_meV_per_atom": 42}, "notes_on_the_results": {"notes": ["By their coarse meshes of k-points, the list's energies can be several meV off.", "Spins are parallel out to 7.27 Å, and opposed in all of the Ni–Ni pairs at 7.47 Å and in none at 7.56 Å. The spins form alternating (001) layers, 7.5 Å apart.", "This is the lowest state found from 11 collinear starts. The list's distances and energies, per Ni, are from rougher runs with fewer k-points, on the structure relaxed from parallel spins. With the two compared states relaxed and with the full k-points, this state lies 9.1 meV per Ni below parallel spins. The list leaves out further states, from +42 up."]}}